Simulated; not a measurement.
{"formula": "Na6CaI8", "space_group": "Fm-3m", "property": "relaxed structure and formation energy", "method": {"name": "r²SCAN+rVV10", "program": "our DFT code"}, "notes": ["A learned potential took the relaxation's first steps, and DFT finished it. No distortion of lower symmetry was looked for, except any that an order of spins or orbitals brings, so the crystal may be unstable against one.", "The values with spin–orbit coupling rest on a further run, with no atom moved. All the others leave it out. In our tests on six compounds, our DFT code and VASP differed by 0.01 eV per atom on average in the coupling's effect on the formation energy.", "The hull is built from a list of measured and predicted phases of these elements, in the same method. Most of those were relaxed by a learned potential and then loosely by DFT, which in a few left the potential's cell as it was.", "A label such as I1 counts that element's sites, in the structure's order.", "The formation energy is relative to bcc Na, fcc Ca and solid I₂.", "Our list of phases has no other structure of this formula, so none was compared.", "The gap of a halide in r²SCAN+rVV10 is typically 25 to 35% too narrow, by our tests.", "With spin–orbit coupling a gap in r²SCAN+rVV10 is usually too narrow, so it needn't be nearer the real one than the gap without."], "values": {"formation_energy_eV_per_atom": -1.546, "energy_above_hull_meV_per_atom": 1, "cohesive_energy_eV_per_atom": 2.92, "band_gap_eV": 4.56, "gap_is_direct": true, "least_direct_gap_eV": 4.56, "density_g_per_cm3": 3.81, "volume_Å3_per_atom": 34.68, "magnetic_order": "none", "formation_energy_with_spin_orbit_eV_per_atom": -1.531, "band_gap_with_spin_orbit_eV": 4.22, "least_direct_gap_with_spin_orbit_eV": 4.22, "dimensions_of_bonding": 3, "is_polar": false, "nearest_neighbours_Å": {"Ca–I": 3.14, "Na–I": 3.19}, "neighbours": {"Na": "6 I at 3.19 Å [NaI₆ octahedron]", "Ca": "6 I at 3.14 Å [CaI₆ octahedron]", "I1": "6 Na at 3.19 Å", "I2": "1 Ca at 3.14 Å and 4 Na at 3.19 Å"}, "lowest_mixture_of_other_formulas": [{"formula": "NaI", "space_group": "Fm-3m", "share_of_atoms": 0.8, "formation_energy_eV_per_atom": -1.472, "structure_is_from": "the Materials Project"}, {"formula": "CaI2", "space_group": "P-3m1", "share_of_atoms": 0.2, "formation_energy_eV_per_atom": -1.849, "structure_is_from": "the Materials Project"}], "energy_above_that_mixture_meV_per_atom": 1}, "structure": {"cell": {"a": 12.767}, "sites": [["Na", "24d", 0, 0.25, 0.25], ["Ca", "4a", 0, 0, 0], ["I", "8c", 0.25, 0.25, 0.25], ["I", "24e", 0.2459, 0, 0]], "relaxed_in": "r²SCAN+rVV10", "before_relaxation": {"source": "a calculated one from the Alexandria database", "space_group": "Fm-3m", "cell": {"a": 13.053}, "sites": [["Na", "24d", 0, 0.25, 0.25], ["Ca", "4a", 0, 0, 0], ["I", "8c", 0.25, 0.25, 0.25], ["I", "24e", 0.242, 0, 0]]}}, "notes_on_the_results": {"notes": ["Through its 6 I, Na shares edges with 8 Na and 2 Ca, and corners with 6 Na (Na–I–Na 178 to 180°). Through its 6 I, Ca shares edges with 12 Na.", "The relaxed crystal is itself among the listed phases, one from Alexandria.", "No moments survive from a start with parallel spins.", "The band gap is direct, at Γ."], "on_the_method": {"known_error": "On compounds with a large volume per atom in our tests, it missed measured formation enthalpies by 0.06 eV per atom and volumes by 1.7% on average. Its competing phases and elements may have used any of our builds. Put on one zero, their energies agreed within 0.13 meV per atom in nine of ten, but about one magnetic run in fifty ended in another state."}}, "run_times": {"relaxation_and_ground_state": ["The learned potential PET-MAD, first guess at the structure, which DFT may not use (15 atoms): 11 s on 4 vCPUs (AMD EPYC).", "Our DFT code, r²SCAN+rVV10 single point, 3 runs (15 atoms): from 6 s (16 k-points) to 27 s (16 k-points, spin-polarised) on 4 vCPUs, summing to 43 s.", "Our DFT code, r²SCAN+rVV10 relaxation (15 atoms, 16 k-points, 5 steps): 10 s on 4 vCPUs (AMD EPYC).", "Our DFT code, r²SCAN+rVV10 single point with band energies (15 atoms, 16 k-points, bands at 22 k-points): 7 s on 16 vCPUs (AMD EPYC).", "Our DFT code, r²SCAN+rVV10 single point with band energies (15 atoms, 16 k-points, bands at 2 k-points): 7 s on 4 vCPUs (AMD EPYC).", "Our DFT code, r²SCAN+rVV10+SOC single point with band energies, 2 runs (15 atoms, 16 k-points): 9 s (with a search for the band edges over many further k-points) and 10 s (bands at 7 k-points) on 16 vCPUs (AMD EPYC).", "Together these used 12 vCPU-minutes."]}}